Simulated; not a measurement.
{"formula": "CsOsO4", "space_group": "I4_1/a", "property": "orbital make-up of the electronic states", "method": {"name": "r²SCAN, with Löwdin's projections of the states", "program": "our DFT code", "known_error": "In our tests on 61 crystals, our DFT code and VASP agreed within 0.05 eV on a centre and 1 point on a share nine times in ten, but another choice of orbitals often changes a share by 10 to 60% of itself, and typically moves a centre by 0.1 eV, or by 0.3 for an early metal's d and 0.7 for a metal's p."}, "notes": ["Our DFT code projects the states on free atoms' orbitals, made orthogonal by Löwdin's method, and our own script averages over energy, so counts and shares are approximate.", "A shell's centre is the mean energy of the middle 80% of its filled states, over all its element's atoms, and its marks are the means around their 10% and 90% points. Its count includes its share of the bonds, so a formally empty shell has one too.", "What a shell has below the lowest energy that is counted, as in the 2s bands of N, O and F, is left out, so its count can be short.", "Energies are from the valence-band top, and states are counted down to −12 eV, or −17 for Cs 5p. A shell may have gaps between its marks, so its centre is a mean and needn't be a level. Weight in a distant band can pull a mark far out, and the centre too.", "The shares of the highest filled and the lowest empty state are means over any states that are degenerate with them. Those within 0.3 eV can differ, since a flatter band nearby can outweigh that state.", "The rest of the states lies in shells that aren't named, such as most elements' outer s, or in no orbital, as between the atoms. Most metals' empty p shells aren't projected on, so their neighbours' counts and shares take in part of that weight.", "The empty d shell of Cs isn't projected on, so the other atoms' shares take in part of that weight.", "These states are calculated without spin–orbit coupling, which would split Cs 5p and Os 5d.", "The remaining notes are on the crystal's structure and ground state.", "r²SCAN can choose the wrong magnetic order, or give one to a crystal that really has none."], "caution": "The crystal's structure or ground state is in some doubt; see the notes after the results.", "structure": {"origin_choice": 2, "cell": {"a": 6.109, "c": 13.887}, "sites": [["Cs", "4a", 0, 0.25, 0.125], ["Os", "4b", 0, 0.25, 0.625], ["O", "16f", 0.0898, 0.0222, 0.6892]], "relaxed_in": "r²SCAN", "starting_structure": "a calculated one, made by putting other elements into a structure from the Materials Project or the Crystallography Open Database and relaxing it with the learned potential PET-OMat"}, "values": {"filled_shells": {"Cs 5p": {"electrons_per_atom": 6.0, "centre_eV": -7.99, "lower_mark_eV": -8.5, "upper_mark_eV": -6.8}, "Os 5d": {"electrons_per_atom": 4.8, "centre_eV": -7.21, "lower_mark_eV": -8.0, "upper_mark_eV": -3.9}, "O 2p": {"electrons_per_atom": 4.7, "centre_eV": -4.75, "lower_mark_eV": -7.6, "upper_mark_eV": -3.1}}, "shares_within_0.3_eV_of_the_valence_band_top_percent": {"O 2p": 55, "Os 5d": 39, "the rest": 5}, "shares_within_0.3_eV_of_the_conduction_band_bottom_percent": {"O 2p": 54, "Os 5d": 42, "the rest": 5}, "shares_of_the_highest_filled_state_percent": {"O 2p": 56, "Os 5d": 39, "the rest": 4}, "shares_of_the_lowest_empty_state_percent": {"O 2p": 53, "Os 5d": 41, "the rest": 6}}, "ground_state": {"method": "r²SCAN", "program": "our DFT code", "energy_above_hull_meV_per_atom": 0, "magnetic_order": "antiferromagnetic"}, "notes_on_the_results": {"notes": ["The highest energy at which Cs 5p holds most of the states is −7.89 eV, and the next band begins 0.15 eV above that.", "The remaining notes are on the crystal's structure and ground state.", "Where a spin is spread over several atoms, as here, the gap in r²SCAN was typically about half of HSE06's in our tests."]}, "run_times": {"this_property": ["Our DFT code, r²SCAN single point with density of states (12 atoms, 6×6×6 k-mesh, 10×10×10 k-mesh for the density of states, spin-polarised): 69 s on 16 vCPUs (AMD EPYC)."]}}